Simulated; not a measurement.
{"formula": "BaTeS2O8", "space_group": "C2/m", "property": "band gap under pressure", "method": {"name": "r²SCAN, from cells of slightly less and more volume with the shape and atoms relaxed, at 0 K", "program": "dft", "known_error": "In our tests of r²SCAN on nine mostly stiff crystals without moments, the gap's dE/d ln V was on average 1.0 eV from the measured one and its dE/dP 7 meV per GPa, though a soft crystal's error per GPa can be many times that."}, "notes": ["The slopes leave out spin–orbit coupling, which can change them.", "The remaining notes are on the crystal's structure and ground state.", "The gap in r²SCAN is typically 20 to 30% too narrow, by our tests."], "caution": "Some of these results are doubtful; see the notes after them.", "structure": {"cell": {"a": 11.231, "b": 5.358, "c": 6.777, "beta": 119.8}, "sites": [["Ba", "2a", 0, 0, 0], ["Te", "2d", 0, 0.5, 0.5], ["S", "4i", 0.2058, 0, 0.6961], ["O", "4i", 0.1646, 0, 0.456], ["O", "4i", 0.3532, 0, 0.8507], ["O", "8j", 0.1434, 0.2216, 0.752]], "relaxed_in": "r²SCAN", "starting_structure": "a calculated one from the Alexandria database"}, "values": {"gap_slope_with_pressure_meV_per_GPa": null, "gap_slope_with_log_volume_eV": null, "least_direct_gap_slope_with_log_volume_eV": 1.77, "hydrostatic_bulk_modulus_GPa": 42.6}, "ground_state": {"method": "r²SCAN", "program": "dft", "energy_above_hull_meV_per_atom": 90, "band_gap_eV": 2.62, "band_gap_with_spin_orbit_eV": 2.61, "magnetic_order": "none"}, "notes_on_the_results": {"notes": ["With 2% less and more volume (steps of 0.02 in ln V), and the shape and atoms relaxed, the pressure changes by +0.91 and −0.79 GPa, which is a bulk modulus of 42.6 GPa. Each 1% of volume changes a by 0.57%, b by 0.21% and c by 0.41%, and the angles too.", "The r²SCAN gap changes by −18 meV when squeezed and by −25 meV when stretched. Those make no single slope. The squeezed side alone gives a dE/d ln V of 0.91 eV and the stretched side −1.23, and neither counts as a result.", "The least direct gap changes by −36 meV when squeezed and by +35 meV when stretched, so its dE/d ln V is 1.77 eV and its dE/dP is −41.6 meV per GPa.", "Its elastic constants didn't settle whether the structure is mechanically stable, and these results are for it with its symmetry kept."]}, "run_times": {"this_property": ["r²SCAN relaxation in a fixed cell, 7 runs (12 atoms, 240 k-points): from 7 s (1 step) to 35 s (6 steps) on 16 vCPUs (Intel Xeon), summing to 2.5 min.", "r²SCAN single point with band energies, 3 runs (12 atoms, 60 k-points, bands at 70 k-points): 22 to 23 s each on 4 vCPUs (Intel Xeon), summing to 68 s.", "Together these used 45 vCPU-minutes."]}}